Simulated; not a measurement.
{"material": "amorphous Pr₀.₆Mg₀.₄O₁.₃ on GaN", "family": "amorphous insulators on GaN and silicon carbide", "design": {"channel": "GaN", "host": "Pr", "guest": "Mg", "share": 0.4, "nitrogen": 0}, "what": "one cell of amorphous Pr₀.₆Mg₀.₄O₁.₃", "formula": "Mg17Pr26O56", "method": "Quenched from the melt with the learned potential PET-MAD, which also gave the vibrations, and relaxed with its cell in r²SCAN (our DFT code). The gap with vibrations is from one snapshot, so its difference from the gap at rest is noisy. A gap is at Γ. It passes over one filled level for every 20 anions, and up to as many empty ones that are spread over fewer than ten atoms. The optical permittivity is from r²SCAN in VASP.", "check_against_measurements": {"summary": "Barriers for holes were compared with 18 photoemission values from three groups, mostly of simple oxides on GaN. A change of insulator within one group's values was 0.63 eV off, against 1.03 eV for predicting no change, but among the metal oxides alone it was hardly better than predicting no change. Barriers for electrons failed the same check (1.6 eV off, no better than no change), and oxynitrides, the interface's own dipole and the other properties are unchecked.", "properties": {"barrier for holes": {"bar": "missed, with an error in a change of 0.63 eV, where 0.5 was allowed and predicting no change gives 1.03", "least_change_taken_as_resolved": "0.65 eV"}}, "failed": {"barrier for electrons": "an error in a change of 1.63 eV, against a bar of 0.50 and 1.60 for predicting no change"}}, "known_limit": "Against 12 measured cases on GaN and SiC, ten of this method's conduction edges were within about 0.8 eV, as often high as low. MgO's was about 3 eV too low, and that of an oxide of Al and Ti 1.5 eV too high. So a change in the barrier for electrons between insulators was no better than predicting none. Where our DFT code holds a lanthanide's 4f shell in the core, it uses pslibrary's PAW files with an added f projector. That projector was set by agreement with VASP, so a repeat in VASP isn't wholly independent.", "caveats": ["The learned potential treated Pr as La. DFT has Pr with its 4f shell in the core, so the edges leave out any 4f levels.", "By our own rule, a cell is partly crystallised if its cations' strongest Bragg peak is over half a perfect crystal's. Glassy ones have 0.15 to 0.4 of it, and some lie between.", "The hybrid's gaps of these glasses can miss those of real films by about 2 eV either way. Silica's is 9.9 eV against a measured 8.9 (Afanas'ev and Stesmans, 2000), and MgO's barriers on GaN are 2.3 eV for holes and 0.1 for electrons, against a measured 1.2 and 2.8 (Supardan and colleagues, 2019)."], "quench_ps": 13.8, "partly_crystallised": false, "density_g_cm3": 5.506, "optical_permittivity_zz": 3.823, "gap_ev": {"r2scan": 3.726, "hse06": 4.647, "dielectric_dependent_pbe0": 5.478, "dielectric_dependent_pbe0_with_vibrations": 5.252}, "cations": {"Mg": {"anions_around": 4.471, "median_bond_angstrom": 1.995}, "Pr": {"anions_around": 6.615, "median_bond_angstrom": 2.461}}, "largest_force_left_ev_angstrom": 0.193, "structure_from_learned_potential": {"lattice_angstrom": [[11.625, 0.0, 0.0], [0.0, 11.625, 0.0], [0.0, 0.0, 11.625]], "sites_fractional": [["Pr", 0.4664, 0.7858, 0.4338], ["Pr", 0.1317, 0.3332, 0.2686], ["O", 0.7546, 0.3243, 0.1195], ["Mg", 0.304, 0.6643, 0.2466], ["Mg", 0.3198, 0.0239, 0.3948], ["O", 0.2725, 0.2816, 0.1383], ["Pr", 0.2043, 0.8498, 0.8752], ["Mg", 0.4873, 0.3367, 0.6259], ["O", 0.0886, 0.2305, 0.8654], ["O", 0.4731, 0.6977, 0.2492], ["Pr", 0.668, 0.8178, 0.8496], ["O", 0.9747, 0.1269, 0.3744], ["Pr", 0.1565, 0.5663, 0.0098], ["Mg", 0.8521, 0.8649, 0.6396], ["O", 0.3263, 0.8891, 0.2968], ["O", 0.2872, 0.9461, 0.0609], ["O", 0.7156, 0.1211, 0.3509], ["Pr", 0.9481, 0.8401, 0.065], ["O", 0.1609, 0.7185, 0.1747], ["O", 0.4716, 0.9868, 0.4749], ["Mg", 0.2875, 0.2863, 0.4976], ["Pr", 0.4482, 0.5004, 0.4009], ["Pr", 0.9227, 0.2984, 0.9742], ["O", 0.8639, 0.4982, 0.6343], ["O", 0.033, 0.2096, 0.1231], ["O", 0.0412, 0.9322, 0.2333], ["O", 0.028, 0.8446, 0.716], ["O", 0.7828, 0.2485, 0.5673], ["Mg", 0.0971, 0.121, 0.4971], ["O", 0.7773, 0.7513, 0.0048], ["Pr", 0.6537, 0.5402, 0.68], ["O", 0.3786, 0.2351, 0.9201], ["Mg", 0.1929, 0.8817, 0.1944], ["O", 0.8178, 0.4717, 0.328], ["Mg", 0.8511, 0.1173, 0.4912], ["Pr", 0.6795, 0.1267, 0.1448], ["Pr", 0.4714, 0.6209, 0.0185], ["Pr", 0.7084, 0.3195, 0.3909], ["O", 0.0523, 0.7215, 0.9345], ["Mg", 0.348, 0.3798, 0.0246], ["O", 0.2828, 0.1812, 0.3611], ["O", 0.5195, 0.6373, 0.5605], ["Pr", 0.842, 0.526, 0.1345], ["Pr", 0.3516, 0.6158, 0.7239], ["Mg", 0.5401, 0.3025, 0.9012], ["Pr", 0.4547, 0.0444, 0.9439], ["O", 0.1443, 0.6098, 0.654], ["O", 0.6494, 0.5671, 0.1412], ["O", 0.8286, 0.9957, 0.1568], ["O", 0.3473, 0.4395, 0.6058], ["O", 0.935, 0.7926, 0.5013], ["O", 0.592, 0.3455, 0.7516], ["O", 0.274, 0.4537, 0.8824], ["O", 0.7698, 0.9771, 0.5358], ["O", 0.8586, 0.211, 0.8108], ["O", 0.2986, 0.6563, 0.4255], ["Pr", 0.9936, 0.0398, 0.7897], ["Mg", 0.6342, 0.0014, 0.4365], ["O", 0.5088, 0.4207, 0.0093], ["O", 0.3226, 0.5361, 0.1253], ["Pr", 0.1401, 0.796, 0.5495], ["O", 0.9738, 0.1107, 0.6106], ["O", 0.5388, 0.862, 0.0465], ["O", 0.0567, 0.9787, 0.9717], ["Pr", 0.1916, 0.1307, 0.0173], ["Pr", 0.3724, 0.0065, 0.6547], ["Pr", 0.661, 0.7639, 0.1773], ["O", 0.585, 0.4121, 0.5137], ["O", 0.8882, 0.7087, 0.2452], ["Pr", 0.6953, 0.129, 0.7378], ["O", 0.266, 0.0418, 0.8252], ["O", 0.267, 0.4177, 0.3883], ["O", 0.0568, 0.5789, 0.4192], ["O", 0.2077, 0.992, 0.5192], ["O", 0.6579, 0.8542, 0.3527], ["O", 0.9514, 0.4843, 0.9211], ["O", 0.3086, 0.6897, 0.9157], ["Mg", 0.3993, 0.2225, 0.2403], ["Pr", 0.8693, 0.9021, 0.3535], ["O", 0.3, 0.8107, 0.6816], ["O", 0.5481, 0.6406, 0.8227], ["Pr", 0.2531, 0.2957, 0.7651], ["O", 0.5437, 0.9812, 0.776], ["Mg", 0.197, 0.5293, 0.5022], ["O", 0.0426, 0.4908, 0.1707], ["Mg", 0.6033, 0.4057, 0.1408], ["Mg", 0.4231, 0.9244, 0.1641], ["Pr", 0.966, 0.6381, 0.7709], ["Mg", 0.0495, 0.6359, 0.2636], ["O", 0.384, 0.2075, 0.62], ["O", 0.5285, 0.3354, 0.2739], ["O", 0.7821, 0.7184, 0.7079], ["O", 0.6223, 0.1574, 0.9402], ["Mg", 0.9729, 0.0845, 0.2128], ["O", 0.1341, 0.2808, 0.5674], ["O", 0.8048, 0.9605, 0.7844], ["Pr", 0.873, 0.6024, 0.4626], ["Pr", 0.9481, 0.3135, 0.6554], ["O", 0.4798, 0.0871, 0.1644]]}, "structure_after_r2scan": {"lattice_angstrom": [[11.315, 0.145, 0.342], [0.145, 11.598, 0.494], [0.342, 0.494, 11.461]], "sites_fractional": [["Pr", 0.4816, 0.7542, 0.4878], ["Pr", 0.1314, 0.3339, 0.2686], ["O", 0.7747, 0.3433, 0.1151], ["Mg", 0.2805, 0.7248, 0.3013], ["Mg", 0.3305, 0.0108, 0.391], ["O", 0.2682, 0.2674, 0.1331], ["Pr", 0.1984, 0.8578, 0.8722], ["Mg", 0.4942, 0.3655, 0.5997], ["O", 0.0975, 0.2368, 0.8742], ["O", 0.4517, 0.7249, 0.2486], ["Pr", 0.6591, 0.8242, 0.8331], ["O", 0.9953, 0.209, 0.3813], ["Pr", 0.1549, 0.5727, 0.0292], ["Mg", 0.8819, 0.8952, 0.6409], ["O", 0.2781, 0.8898, 0.3055], ["O", 0.2767, 0.9356, 0.0576], ["O", 0.7826, 0.0851, 0.3266], ["Pr", 0.8984, 0.8814, 0.9864], ["O", 0.1388, 0.7186, 0.2197], ["O", 0.484, 0.9644, 0.4576], ["Mg", 0.2946, 0.2803, 0.4984], ["Pr", 0.4261, 0.5044, 0.3172], ["Pr", 0.9169, 0.3074, 0.9456], ["O", 0.8582, 0.5077, 0.6766], ["O", 0.0093, 0.2309, 0.1143], ["O", 0.0285, 0.9909, 0.2083], ["O", 0.0482, 0.8496, 0.7271], ["O", 0.7723, 0.2408, 0.537], ["Mg", 0.1163, 0.1213, 0.4832], ["O", 0.7622, 0.7156, 0.0001], ["Pr", 0.664, 0.5242, 0.7563], ["O", 0.3908, 0.2358, 0.925], ["Mg", 0.1595, 0.8855, 0.186], ["O", 0.8151, 0.4655, 0.4165], ["Mg", 0.8557, 0.1079, 0.4818], ["Pr", 0.6622, 0.1176, 0.1424], ["Pr", 0.4711, 0.6405, 0.024], ["Pr", 0.707, 0.3263, 0.3613], ["O", 0.0413, 0.7316, 0.9571], ["Mg", 0.3563, 0.3775, 0.0188], ["O", 0.2785, 0.1736, 0.3689], ["O", 0.5817, 0.6016, 0.588], ["Pr", 0.8441, 0.5459, 0.115], ["Pr", 0.3471, 0.6035, 0.744], ["Mg", 0.5484, 0.2933, 0.8902], ["Pr", 0.4477, 0.0387, 0.9468], ["O", 0.1542, 0.6257, 0.6733], ["O", 0.625, 0.5482, 0.1794], ["O", 0.7666, 0.9326, 0.1428], ["O", 0.3325, 0.443, 0.6266], ["O", 0.9499, 0.7975, 0.4929], ["O", 0.5982, 0.3391, 0.7311], ["O", 0.265, 0.4578, 0.8907], ["O", 0.7433, 0.9937, 0.5732], ["O", 0.8842, 0.2292, 0.7626], ["O", 0.3106, 0.6505, 0.4509], ["Pr", 0.0368, 0.0886, 0.7485], ["Mg", 0.6536, 0.9726, 0.4419], ["O", 0.5376, 0.4381, 0.9634], ["O", 0.3387, 0.5083, 0.1309], ["Pr", 0.1506, 0.8114, 0.5538], ["O", 0.9816, 0.0347, 0.5671], ["O", 0.5296, 0.8464, 0.0329], ["O", 0.0549, 0.9953, 0.9389], ["Pr", 0.1651, 0.1273, 0.0335], ["Pr", 0.3973, 0.017, 0.6439], ["Pr", 0.6582, 0.7604, 0.1896], ["O", 0.5333, 0.3858, 0.4358], ["O", 0.8657, 0.6911, 0.2613], ["Pr", 0.7121, 0.1355, 0.723], ["O", 0.2786, 0.0492, 0.816], ["O", 0.2545, 0.4176, 0.3944], ["O", 0.0353, 0.5426, 0.4679], ["O", 0.2276, 0.9956, 0.5364], ["O", 0.6817, 0.8111, 0.3921], ["O", 0.9538, 0.5002, 0.9413], ["O", 0.3011, 0.6926, 0.9295], ["Mg", 0.3928, 0.1992, 0.2285], ["Pr", 0.8869, 0.8792, 0.3157], ["O", 0.3514, 0.8009, 0.6538], ["O", 0.5396, 0.6648, 0.8302], ["Pr", 0.2681, 0.2933, 0.7684], ["O", 0.55, 0.9926, 0.7782], ["Mg", 0.2015, 0.5267, 0.5253], ["O", 0.03, 0.4962, 0.1903], ["Mg", 0.6124, 0.4011, 0.1085], ["Mg", 0.407, 0.8936, 0.1698], ["Pr", 0.9732, 0.6454, 0.7781], ["Mg", 0.0259, 0.6108, 0.3053], ["O", 0.4064, 0.2159, 0.6148], ["O", 0.5418, 0.2803, 0.2134], ["O", 0.7965, 0.736, 0.7032], ["O", 0.6399, 0.1565, 0.9447], ["Mg", 0.9448, 0.1367, 0.2445], ["O", 0.1366, 0.245, 0.5979], ["O", 0.826, 0.9632, 0.8124], ["Pr", 0.8136, 0.641, 0.5017], ["Pr", 0.9359, 0.3626, 0.564], ["O", 0.4696, 0.0521, 0.1728]]}, "run_times": ["r²SCAN and HSE06 on the channel's crystal in our DFT code (4 atoms): 11 s on 16 vCPUs (Intel Xeon).", "melt, quench and vibrations of the glass with PET-MAD, 6 runs (99 atoms): 1,389 to 1,573 s each on 4 vCPUs (AMD EPYC).", "r²SCAN relaxation of the glass in our DFT code, 6 runs (99 atoms): 199 to 1,887 s each on 16 vCPUs (Intel Xeon).", "levels of the glass in our DFT code, once with HSE06 and twice with dielectric-dependent PBE0, 6 runs (99 atoms): 348 to 487 s each on 16 vCPUs (Intel Xeon).", "melt and quench of the insulator on the channel with PET-MAD, 10 runs (285 atoms): 791 to 1,974 s each on 16 vCPUs (AMD EPYC, Intel Xeon).", "r²SCAN relaxation of the stack in our DFT code, 10 runs (375 atoms): 391 to 1,023 s each on 16 vCPUs (AMD EPYC, Intel Xeon)."]}